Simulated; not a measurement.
{"formula": "Ca13Al14", "space_group": "C2/m", "property": "surface energy and work function", "of": {"face": "(1 1 0)", "termination": "half a plane of CaAl2, with Ca at 0.46 Å beneath it as cut"}, "method": {"name": "r²SCAN on a slab", "program": "dft", "known_error": "In our r²SCAN tests, work functions were 0.2 eV too low on average and up to 0.7 (37 faces of 16 crystals), and five elements' mean surface energies within 21% of measurement; compounds' are untested."}, "notes": ["The surface stress is rough: in our test on one face of a metal, it went from 0.8 to 1.9 N/m with the mesh and the thickness.", "The cut leaves half of one plane on each side, and a face that ends in a whole plane can have very different values.", "The cut breaks 23.4 Ca–Al (3.13 to 3.82 Å), 12.9 Ca–Ca (3.54 to 3.97 Å) and 2.3 Al–Al (2.68 Å) bonds per nm², for the two new faces together.", "The slab is bare and stoichiometric. A learned potential (PET-OMat) chose its cut and starting positions, from which r²SCAN relaxed it. A reconstruction may have been missed, and no other thickness was tried."], "values": {"surface_energy_J_per_m2": 0.82, "work_function_eV": 2.83, "tensile_surface_stress_averaged_over_directions_N_per_m": 1.1, "outer_atoms_move_out_from_slab_middle_A": {"Al": 0.12, "Ca": 0.12}}, "structure": {"cell": {"a": 15.452, "b": 9.81, "c": 9.684, "beta": 108.31}, "sites": [["Ca", "2a", 0, 0, 0], ["Ca", "4i", 0.1957, 0, 0.5844], ["Ca", "4i", 0.4963, 0, 0.297], ["Ca", "8j", 0.1381, 0.2182, 0.2736], ["Ca", "8j", 0.1462, 0.2026, 0.8664], ["Al", "4g", 0, 0.3549, 0], ["Al", "4h", 0, 0.2254, 0.5], ["Al", "4i", 0.0018, 0, 0.6568], ["Al", "4i", 0.2598, 0, 0.1566], ["Al", "4i", 0.3406, 0, 0.9327], ["Al", "8j", 0.1579, 0.3657, 0.5832]], "relaxed_in": "r²SCAN", "starting_structure": "a calculated one from the Materials Project", "slab": {"atoms": 108, "thickness_A": 16.3, "surface_cell": {"a": 9.68, "b": 18.3, "gamma": 105.3}}}, "ground_state": {"method": "r²SCAN", "program": "dft", "energy_above_hull_meV_per_atom": 2, "magnetic_order": "none"}, "notes_on_the_results": {"notes": ["Another cut of this face gives 0.82 J/m², as the mean of its two sides."]}, "run_times": {"this_property": ["The learned potential PET-OMat, first guess at the structure, which DFT may not use (27 atoms): 9 s on 4 vCPUs (Intel Xeon).", "The learned potential PET-OMat, screening and relaxations of candidate slabs, 3 runs (at most 112 atoms): from 2.0 min (1 face) to 6.8 min (12 faces) on 16 vCPUs, summing to 11 min.", "r²SCAN relaxation in a fixed cell (81 atoms, 12 k-points, cell with vacuum, 5 steps): 6 s on one H100 GPU.", "r²SCAN relaxation in a fixed cell, 4 runs (cell with vacuum, 5 steps): from 42 s (54 atoms, 16 k-points) to 4.8 min (108 atoms, 8 k-points) on 16 vCPUs, summing to 11 min.", "r²SCAN single point, 9 runs: from 38 s (54 atoms, 36 k-points, cell with vacuum) to 5.9 min (108 atoms, 24 k-points, cell with vacuum) on 16 vCPUs, summing to 17 min.", "r²SCAN single point (27 atoms, 288 k-points): 73 s on 4 vCPUs (AMD EPYC 9R45).", "Together these used 10 vCPU-hours and 6 s of an H100.", "These runs were for 5 cuts of its faces together."]}}